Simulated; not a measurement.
{"formula": "RbNpS2", "space_group": "P6_3/mmc", "property": "Mössbauer parameters", "of": {"nucleus": "237Np"}, "method": {"name": "r²SCAN+rVV10", "program": "dft", "known_error": "In our tests its isomer shifts missed 6 measured ones by 6 mm/s on average, of a range of 92."}, "notes": ["The parameters are for atoms at rest. They are calculated with harder PAW data than usual. Velocities are for the γ ray of 59.54 keV. The coupling is eQVzz, for the ground level's tabulated quadrupole moment Q of +3886 mb (Stone, IAEA, INDC(NDS)-0833, 2021).", "The isomer shift is against NpAl₂, from the density at the nucleus by a straight line that is fitted to the measured shifts of 6 sites. So few sites, of which only one is in a metal, make the known error itself unsure. The one of Np(VI) was missed by 16 mm/s when it was left out of the fit. We haven't compared this nucleus's calculated couplings with measured ones.", "Spin–orbit coupling is left out, which can move the gradients at and beside Np. In our tests it moved some heavy elements' by next to nothing, and Bi's in Bi₂Se₃ by over half.", "The gradients are those of the magnetic state, whose order, uneven filling of the orbitals or slight distortion can give a site a gradient or an asymmetry that the structure's symmetry forbids.", "The remaining notes are on the crystal's structure and ground state.", "A partly filled 5f shell has several states in r²SCAN, and a calculation can end in one that is up to 0.1 eV per atom above the lowest, with another gap and another ranking of the magnetic orders.", "The ground state's moments on neptunium are the spins alone, without the orbital moments that spin–orbit coupling brings. The real moments on neptunium, and their order, may be quite different, or they may vanish.", "r²SCAN puts the filled 5f levels of neptunium too high and the empty ones too low, so the real gap may be much wider than r²SCAN's.", "The ground state's two gaps alone don't show whether spin–orbit coupling has inverted the bands.", "With spin–orbit coupling a gap in r²SCAN+rVV10 is usually too narrow, unless the bands are inverted, so it needn't be nearer the real one than the gap without.", "r²SCAN+rVV10 can choose the wrong magnetic order, or give one to a crystal that really has none."], "caution": "The crystal's structure or ground state is in some doubt; see the notes after the results.", "values": {"sites": {"Np": {"isomer_shift_mm_per_s": 23, "quadrupole_coupling_mm_per_s": null}}}, "structure": {"cell": {"a": 4.159, "c": 15.287}, "sites": [["Rb", "2c", "1/3", "2/3", 0.25], ["Np", "2a", 0, 0, 0], ["S", "4f", "1/3", "2/3", 0.5991]], "relaxed_in": "r²SCAN+rVV10", "starting_structure": "a calculated one from the Alexandria database"}, "ground_state": {"method": "r²SCAN+rVV10", "program": "dft", "energy_above_hull_meV_per_atom": 0, "magnetic_order": "ferromagnetic", "kind_of_order_is_decided_in_this_method": false}, "notes_on_the_results": {"notes": ["At Np the calculation gives a quadrupole coupling eQVzz of +24.94 mm/s, from Vzz = +12.7 along c and η = 0.42, with Vzz in 10²¹ V/m².", "No quadrupole coupling is given as a value, since the f shell may be partly filled, and this calculation can't be relied on for which of its orbitals are filled.", "No hyperfine field is given, since at Np it usually comes mostly from the 5f electrons' orbital moment, which needs spin–orbit coupling.", "The remaining notes are on the crystal's structure and ground state.", "The magnetic order is undecided, since the lowest states are too close to rank with confidence."]}, "run_times": {"this_property": ["r²SCAN+rVV10 single point with electric field gradients (8 atoms, 168 k-points, spin-polarised, 800 eV cutoff): 17 min on 4 vCPUs (Intel Xeon)."]}}